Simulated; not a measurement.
{"formula": "K7TaAs4", "space_group": "Pmn2_1", "property": "refractive index and optical absorption", "method": {"name": "r²SCAN+rVV10 by independent particles, moved to HSE06's gap, without excitons, local fields, phonons or spin–orbit coupling", "program": "dft", "known_error": "In our tests on 54 crystals with direct gaps over 1.2 eV, it missed the refractive index measured below the gap by 3% on average, while Abbe numbers were about a quarter too high, and absorption near the edge was often only half the measured."}, "notes": ["The onsets share the error of HSE06's gap. In our tests on 150 semiconductors to which it gave 1 to 4 eV, HSE06 missed the measured gap by 0.3 eV on average, and was up to about 1 eV too narrow in ionic ones.", "The remaining notes are on the crystal's structure and ground state.", "The gap in r²SCAN+rVV10 is typically 20 to 30% too narrow, by our tests."], "values": {"refractive_index_at_long_wavelengths": 2.46, "electronic_permittivity": 6.06, "refractive_index_at_589_nm": 3.44, "refractive_index_at_589_nm_by_polarisation": {"along a": 3.5, "along b": 3.4, "along c": 3.41}, "birefringence_at_long_wavelengths": 0.045, "birefringence_at_589_nm": 0.094, "abbe_number": null, "onset_of_direct_absorption_at_1_per_μm_eV": 1.98, "onset_above_band_gap_eV": 0.1, "onset_of_direct_absorption_at_10_per_μm_eV": 2.1, "direct_absorption_at_589_nm_per_μm": 10, "efficiency_of_an_ideal_solar_cell_0.5_μm_thick_by_direct_absorption_percent": 22.3}, "structure": {"cell": {"a": 10.118, "b": 9.11, "c": 8.223}, "sites": [["K", "2a", 0, 0.0415, 0], ["K", "2a", 0, 0.3426, 0.2046], ["K", "2a", 0, 0.9104, 0.4722], ["K", "4b", 0.2088, 0.5351, 0.4918], ["K", "4b", 0.2145, 0.167, 0.6618], ["Ta", "2a", 0, 0.6782, 0.8678], ["As", "2a", 0, 0.4136, 0.7888], ["As", "2a", 0, 0.6857, 0.1687], ["As", "4b", 0.2051, 0.8107, 0.7717]], "relaxed_in": "r²SCAN+rVV10", "starting_structure": "a measured one from the Crystallography Open Database"}, "ground_state": {"method": "r²SCAN+rVV10", "program": "dft", "energy_above_hull_meV_per_atom": 0, "magnetic_order": "none"}, "notes_on_the_results": {"notes": ["Every transition is moved up by 0.25 eV, which makes the least direct gap 1.88 eV, as in HSE06. That is also its band gap.", "The transition across r²SCAN+rVV10's least direct gap, at Γ, is forbidden or nearly so: its Kane energy 2|p|²/m is under 0.01 eV. The first transition at that point whose mean Kane energy is 1 eV or more lies 0.56 eV higher.", "Some polarisation reaches 1 per μm at 1.94 eV, and at 2.04 eV all of them do, a spread of 0.09 eV. By axis, it is first reached at 1.94 eV along a, 2.04 eV along b and 2.01 eV along c.", "Up to 9 eV, the mean ε₂, smoothed by 0.1 eV, has peaks of 7.2 at 2.5 eV, 6.7 at 3.2 eV and 6.1 at 5.0 eV.", "Light of 589 nm lies above the direct gap, so the index there is the real part of a complex one, which we haven't tested and which can change fast with the wavelength. The mean index doesn't rise from 656 nm to 486, where it is 3.01 and 2.90, so it has no Abbe number.", "Sunlight (AM1.5G) offers 17.4 mA/cm² above the band gap of 1.88 eV, of which a film 500 nm thick on a mirror, with no reflection at its front, absorbs 15.3. With only the radiative loss of a perfect absorber with that gap, a film's efficiency would be 22.3%."]}, "run_times": {"this_property": ["HSE06 single point with band energies (24 atoms, 3×3×3 k-mesh, bands at 7 k-points): 64 s on 32 vCPUs (AMD EPYC).", "r²SCAN+rVV10 single point with independent-particle optics (24 atoms, 24 k-points, 12-point k-mesh for the optics, 277 bands, k·p interpolation between the k-points): 2.6 min on 4 vCPUs (AMD EPYC).", "r²SCAN+rVV10 single point with independent-particle optics (24 atoms, 24 k-points, 1 k-point for the optics, 56 empty bands): 41 s on 16 vCPUs (AMD EPYC).", "Together these used 55 vCPU-minutes."]}}